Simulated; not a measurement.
{"formula": "Nb5Ru6Ga", "space_group": "C2/m", "property": "Bader charges", "method": {"name": "r²SCAN, with Bader's analysis of the density", "program": "our DFT code", "known_error": "In our tests on over 100 crystals, our DFT code's and VASP's mean charges of an element differed by 0.01 e in the median, and by about 0.3 e at most, in perchlorates, where our DFT code's match a calculation with all the electrons."}, "notes": ["Sites are numbered by element in the order of the structure's list, and are given only where an element's atoms differ by 0.05 e or more.", "A Bader charge is not an oxidation state: in a salt it's usually smaller, and in an alloy it also counts how the atoms share the space.", "Our own script averages the atoms' charges, and gives any maximum of the density on a bond between two like atoms of a non-metal or metalloid to those atoms.", "Electrons between the atoms, as in an electride, count as an atom's unless the density has a maximum there."], "values": {"mean_charges_e": {"Nb": 1.17, "Ru": -1.03, "Ga": 0.31}, "charges_of_unlike_sites_e": {"Nb1": 1.28, "Nb2": 1.15, "Nb3": 1.14, "Ru1": -0.93, "Ru2": -1.08}, "mean_basin_volumes_Å3": {"Nb": 13.0, "Ru": 17.9, "Ga": 12.1}}, "structure": {"cell": {"a": 14.095, "b": 6.095, "c": 4.449, "beta": 104.96}, "sites": [["Nb", "2a", 0, 0, 0], ["Nb", "4i", 0.1731, 0, 0.6491], ["Nb", "4i", 0.3351, 0, 0.3519], ["Ru", "4h", 0, 0.2486, 0.5], ["Ru", "8j", 0.1582, 0.2505, 0.1333], ["Ga", "2b", 0, 0.5, 0]], "relaxed_in": "r²SCAN", "starting_structure": "a calculated one from the Alexandria database"}, "ground_state": {"method": "r²SCAN", "program": "our DFT code", "energy_above_hull_meV_per_atom": 60, "magnetic_order": "none"}, "run_times": {"this_property": ["Our DFT code, r²SCAN single point with Bader charges (12 atoms, 540 k-points): 16 s on 16 vCPUs (Intel Xeon)."]}}